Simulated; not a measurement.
{"formula": "YPdZnGe2", "space_group": "I-4m2", "property": "Bader charges", "method": {"name": "r²SCAN, with Bader's analysis of the density", "program": "our DFT code", "known_error": "In our tests on over 100 crystals, our DFT code's and VASP's mean charges of an element differed by 0.01 e in the median, and by about 0.3 e at most, in perchlorates, where our DFT code's match a calculation with all the electrons."}, "notes": ["A Bader charge is not an oxidation state: in a salt it's usually smaller, and in an alloy it also counts how the atoms share the space.", "Our own script averages the atoms' charges, and gives any maximum of the density on a bond between two like atoms of a non-metal or metalloid to those atoms.", "Electrons between the atoms, as in an electride, count as an atom's unless the density has a maximum there."], "structure": {"cell": {"a": 4.091, "c": 10.735}, "sites": [["Y", "2a", 0, 0, 0], ["Pd", "2c", 0, 0.5, 0.25], ["Zn", "2d", 0, 0.5, 0.75], ["Ge", "4e", 0, 0, 0.387]], "relaxed_in": "r²SCAN", "starting_structure": "a calculated one from the Alexandria database"}, "values": {"mean_charges_e": {"Y": 1.7, "Pd": -0.71, "Zn": 0.27, "Ge": -0.63}, "mean_basin_volumes_Å3": {"Y": 16.1, "Pd": 19.9, "Zn": 13.8, "Ge": 20.0}}, "ground_state": {"method": "r²SCAN", "program": "our DFT code", "energy_above_hull_meV_per_atom": 0, "magnetic_order": "none"}, "run_times": {"this_property": ["Our DFT code, r²SCAN single point with Bader charges (5 atoms, 972 k-points): 16 s on 4 vCPUs (AMD EPYC)."]}}